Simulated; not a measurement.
{"formula": "MoPt2Ge2Si", "space_group": "Pmc2_1", "property": "orbital make-up of the electronic states", "method": {"name": "r²SCAN, with Löwdin's projections of the states", "program": "our DFT code", "known_error": "In our tests on 61 crystals, our DFT code and VASP agreed within 0.05 eV on a centre and 1 point on a share nine times in ten, but another choice of orbitals often changes a share by 10 to 60% of itself, and typically moves a centre by 0.1 eV, or by 0.3 for an early metal's d and 0.7 for a metal's p."}, "notes": ["Our DFT code projects the states on free atoms' orbitals, made orthogonal by Löwdin's method, and our own script averages over energy, so counts and shares are approximate.", "A shell's centre is the mean energy of the middle 80% of its filled states, over all its element's atoms, and its marks are the means around their 10% and 90% points. Its count includes its share of the bonds, so a formally empty shell has one too.", "Energies are from the Fermi level, and states are counted down to −12 eV, or −17 for Mo 4d, Ge 4s, Ge 4p and Si 3p. A shell may have gaps between its marks, so its centre is a mean and needn't be a level. Weight in a distant band can pull a mark far out, and the centre too.", "Densities of states are of both spins, and are converged to about 5%, except beside narrow peaks and in dips. Those at the Fermi level are averaged over about 0.1 eV, so beside a steep edge they take in its tail.", "The rest of the states lies in shells that aren't named, such as most elements' outer s, or in no orbital, as between the atoms. Most metals' empty p shells aren't projected on, so their neighbours' counts and shares take in part of that weight.", "These states are calculated without spin–orbit coupling, which would split Pt 5d."], "structure": {"cell": {"a": 3.576, "b": 9.325, "c": 5.595}, "sites": [["Mo", "2a", 0, 0.105, 0], ["Pt", "2a", 0, 0.2189, 0.4962], ["Pt", "2b", 0.5, 0.4722, 0.506], ["Ge", "2b", 0.5, 0.0653, 0.3242], ["Ge", "2b", 0.5, 0.2766, 0.8177], ["Si", "2a", 0, 0.3775, 0.1638]], "relaxed_in": "r²SCAN", "starting_structure": "a calculated one from the Open Quantum Materials Database"}, "values": {"filled_shells": {"Mo 4d": {"electrons_per_atom": 5.5, "centre_eV": -2.82, "lower_mark_eV": -6.8, "upper_mark_eV": -0.9}, "Pt 5d": {"electrons_per_atom": 8.9, "centre_eV": -4.42, "lower_mark_eV": -6.8, "upper_mark_eV": -2.2}, "Ge 4s": {"electrons_per_atom": 1.3, "centre_eV": -9.64, "lower_mark_eV": -11.8, "upper_mark_eV": -4.2}, "Ge 4p": {"electrons_per_atom": 2.7, "centre_eV": -4.4, "lower_mark_eV": -8.2, "upper_mark_eV": -1.5}, "Si 3p": {"electrons_per_atom": 2.7, "centre_eV": -4.55, "lower_mark_eV": -8.5, "upper_mark_eV": -1.2}}, "states_at_the_fermi_level_per_eV_per_atom": 0.21, "mean_states_per_eV_per_atom_in_ranges_from_the_fermi_level": {"−1.5 to 0 eV": 0.36, "−0.3 to 0 eV": 0.2, "0 to 0.3 eV": 0.25, "0 to 1.5 eV": 0.37}, "shares_at_the_fermi_level_percent": {"Mo 4d": 40, "Pt 5d": 21, "Ge 4p": 16, "Si 3p": 11, "Ge 4s": 3, "the rest": 9}, "states_at_the_fermi_level_per_eV_per_atom_of_its_element": {"Mo 4d": 0.49, "Pt 5d": 0.13, "Ge 4s": 0.021, "Ge 4p": 0.098, "Si 3p": 0.14}}, "ground_state": {"method": "r²SCAN", "program": "our DFT code", "energy_above_hull_meV_per_atom": 12, "magnetic_order": "none"}, "notes_on_the_results": {"notes": ["Within 1.5 eV of the Fermi level the density of states, per eV and atom and averaged over about 0.1 eV, is highest (0.70) at the lower end of that range. Within 1.5 eV of the Fermi level it is lowest (0.20) at −0.30 eV."]}, "run_times": {"this_property": ["Our DFT code, r²SCAN single point with density of states (12 atoms, 280 k-points, 1,512-point k-mesh for the density of states): 85 s on 16 vCPUs (Intel Xeon)."]}}